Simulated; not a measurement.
{"series": "A free film of monoclinic (P2₁/c) Hf0.5Zr0.5O2 with (001) faces, 6 layers of cations thick, at its crystal's own lattice, bare", "what_changes": "the cell, in which a larger one allows more reconstructions", "about": "These values are gathered from the members' own records, and the series may have further members that aren't given here. A pair of members is compared in the methods that have both. The methods disagree on it if two put it in opposite orders, each by more than any stated margin, and it's otherwise too close to tell if one is within that margin. Signs are counted likewise. A percentage is null where the mean size is within the margin. Agreement between methods doesn't show that they're right.", "quantities": [{"quantity": "the mean surface energy of its two faces, in J/m²", "methods_and_checks": ["Single points, in VASP unless another code is named, on r²SCAN+rVV10 structures that the learned potential PET-MAD searched, at 0 K with static nuclei. One-shot HSE06 is HSE06's energy and levels on r²SCAN+rVV10's orbitals, without self-consistency. r²SCAN+rVV10's bare surface energies, as means over Wulff shapes, against 17 measured on oxides, nearly all by calorimetry on powders: 28% off on average (our mark is 25%), and 7 are too large in size; the changes between them are 79% off (mark 50%), and 37 of 49 go the right way. This missed our marks. The measurements disagree too: monoclinic ZrO2 has 3.45 J/m² by its heat of solution (Radha et al., 2009), and 1.93 by that of adsorbing water (Drazin and Castro, 2015). r²SCAN+rVV10's shifts of the outer atoms, against 18 from diffraction on TiO2, Al2O3, MgO and ZnO: 64% off on average (our mark is 40%), and 12 are too large in size; 16 of 18 have the right sign. This missed our marks. A search with twice the effort, from another seed, found a lower form, by over 0.02 J/m², in 0 of 40 bare films that keep their phase. The largest gain was 0.00 J/m², or 0% of their mean surface energy. The records give the forms so found, but a film with no such start may have missed as much."], "members": [{"member": "1×1", "r²SCAN+rVV10": 1.924, "r²SCAN": 1.67, "PBEsol": 1.619, "LDA": 1.906, "one-shot HSE06": 1.543, "HSE06": 1.541, "PBEsol in Quantum ESPRESSO": 1.619}, {"member": "1×2", "r²SCAN+rVV10": 1.845, "r²SCAN": 1.586, "PBEsol": 1.505, "LDA": 1.783, "one-shot HSE06": 1.426, "HSE06": 1.423}, {"member": "2×1", "r²SCAN+rVV10": 1.922, "r²SCAN": 1.666, "PBEsol": 1.602, "LDA": 1.892, "one-shot HSE06": 1.529, "HSE06": 1.527}], "agreement": {"margin": 0.02, "all methods": {"on_each_member's_sign": {"agree": 3, "disagree": 0}, "on_each_pair's_order": {"agree": 2, "disagree": 0, "too_close_to_tell": 1}}, "r²SCAN against r²SCAN+rVV10": {"on_each_member's_sign": {"agree": 3, "disagree": 0}, "on_each_pair's_order": {"agree": 2, "disagree": 0, "too_close_to_tell": 1}, "mean_difference": -0.256, "mean_absolute_difference_as_percent_of_the_mean_size": 13.5, "mean_absolute_difference_in_changes_between_members_as_percent_of_their_mean_size": 6.3}, "PBEsol against r²SCAN+rVV10": {"on_each_member's_sign": {"agree": 3, "disagree": 0}, "on_each_pair's_order": {"agree": 2, "disagree": 0, "too_close_to_tell": 1}, "mean_difference": -0.322, "mean_absolute_difference_as_percent_of_the_mean_size": 17.0, "mean_absolute_difference_in_changes_between_members_as_percent_of_their_mean_size": 44.3}, "LDA against r²SCAN+rVV10": {"on_each_member's_sign": {"agree": 3, "disagree": 0}, "on_each_pair's_order": {"agree": 2, "disagree": 0, "too_close_to_tell": 1}, "mean_difference": -0.0367, "mean_absolute_difference_as_percent_of_the_mean_size": 1.9, "mean_absolute_difference_in_changes_between_members_as_percent_of_their_mean_size": 55.7}, "one-shot HSE06 against r²SCAN+rVV10": {"on_each_member's_sign": {"agree": 3, "disagree": 0}, "on_each_pair's_order": {"agree": 2, "disagree": 0, "too_close_to_tell": 1}, "mean_difference": -0.398, "mean_absolute_difference_as_percent_of_the_mean_size": 21.0, "mean_absolute_difference_in_changes_between_members_as_percent_of_their_mean_size": 48.1}, "HSE06 against r²SCAN+rVV10": {"on_each_member's_sign": {"agree": 3, "disagree": 0}, "on_each_pair's_order": {"agree": 2, "disagree": 0, "too_close_to_tell": 1}, "mean_difference": -0.4, "mean_absolute_difference_as_percent_of_the_mean_size": 21.1, "mean_absolute_difference_in_changes_between_members_as_percent_of_their_mean_size": 49.4}}}, {"quantity": "the film's energy over the compound's usual crystal, in meV per cation", "methods_and_checks": ["Single points, in VASP unless another code is named, on r²SCAN+rVV10 structures that the learned potential PET-MAD searched, at 0 K with static nuclei. One-shot HSE06 is HSE06's energy and levels on r²SCAN+rVV10's orbitals, without self-consistency. r²SCAN+rVV10's bare surface energies, as means over Wulff shapes, against 17 measured on oxides, nearly all by calorimetry on powders: 28% off on average (our mark is 25%), and 7 are too large in size; the changes between them are 79% off (mark 50%), and 37 of 49 go the right way. This missed our marks. The measurements disagree too: monoclinic ZrO2 has 3.45 J/m² by its heat of solution (Radha et al., 2009), and 1.93 by that of adsorbing water (Drazin and Castro, 2015). r²SCAN+rVV10's shifts of the outer atoms, against 18 from diffraction on TiO2, Al2O3, MgO and ZnO: 64% off on average (our mark is 40%), and 12 are too large in size; 16 of 18 have the right sign. This missed our marks. A search with twice the effort, from another seed, found a lower form, by over 0.02 J/m², in 0 of 40 bare films that keep their phase. The largest gain was 0.00 J/m², or 0% of their mean surface energy. The records give the forms so found, but a film with no such start may have missed as much."], "members": [{"member": "1×1", "r²SCAN+rVV10": 532.9, "r²SCAN": 462.4, "PBEsol": 448.2, "LDA": 527.7, "one-shot HSE06": 427.2, "HSE06": 426.5}, {"member": "1×2", "r²SCAN+rVV10": 511.1, "r²SCAN": 439.2, "PBEsol": 416.5, "LDA": 493.6, "one-shot HSE06": 394.7, "HSE06": 394.0}, {"member": "2×1", "r²SCAN+rVV10": 532.3, "r²SCAN": 461.4, "PBEsol": 443.5, "LDA": 523.8, "one-shot HSE06": 423.4, "HSE06": 422.8}], "agreement": {"margin": 3.0, "all methods": {"on_each_member's_sign": {"agree": 3, "disagree": 0}, "on_each_pair's_order": {"agree": 2, "disagree": 0, "too_close_to_tell": 1}}, "r²SCAN against r²SCAN+rVV10": {"on_each_member's_sign": {"agree": 3, "disagree": 0}, "on_each_pair's_order": {"agree": 2, "disagree": 0, "too_close_to_tell": 1}, "mean_difference": -71.1, "mean_absolute_difference_as_percent_of_the_mean_size": 13.5, "mean_absolute_difference_in_changes_between_members_as_percent_of_their_mean_size": 6.4}, "PBEsol against r²SCAN+rVV10": {"on_each_member's_sign": {"agree": 3, "disagree": 0}, "on_each_pair's_order": {"agree": 2, "disagree": 0, "too_close_to_tell": 1}, "mean_difference": -89.4, "mean_absolute_difference_as_percent_of_the_mean_size": 17.0, "mean_absolute_difference_in_changes_between_members_as_percent_of_their_mean_size": 45.4}, "LDA against r²SCAN+rVV10": {"on_each_member's_sign": {"agree": 3, "disagree": 0}, "on_each_pair's_order": {"agree": 2, "disagree": 0, "too_close_to_tell": 1}, "mean_difference": -10.4, "mean_absolute_difference_as_percent_of_the_mean_size": 2.0, "mean_absolute_difference_in_changes_between_members_as_percent_of_their_mean_size": 56.4}, "one-shot HSE06 against r²SCAN+rVV10": {"on_each_member's_sign": {"agree": 3, "disagree": 0}, "on_each_pair's_order": {"agree": 2, "disagree": 0, "too_close_to_tell": 1}, "mean_difference": -110.0, "mean_absolute_difference_as_percent_of_the_mean_size": 21.0, "mean_absolute_difference_in_changes_between_members_as_percent_of_their_mean_size": 49.1}, "HSE06 against r²SCAN+rVV10": {"on_each_member's_sign": {"agree": 3, "disagree": 0}, "on_each_pair's_order": {"agree": 2, "disagree": 0, "too_close_to_tell": 1}, "mean_difference": -111.0, "mean_absolute_difference_as_percent_of_the_mean_size": 21.1, "mean_absolute_difference_in_changes_between_members_as_percent_of_their_mean_size": 49.1}}}, {"quantity": "the film's gap, in eV", "methods_and_checks": ["Single points, in VASP unless another code is named, on r²SCAN+rVV10 structures that the learned potential PET-MAD searched, at 0 K with static nuclei. One-shot HSE06 is HSE06's energy and levels on r²SCAN+rVV10's orbitals, without self-consistency. The crystals' ionisation energies in HSE06, one-shot or self-consistent, against 9 from photoemission on oxides and GaN: 7% off on average (our mark is 10%), and 3 are too large in size; the changes between them are 71% off (mark 50%), and 24 of 27 go the right way. This missed our marks. A search with twice the effort, from another seed, found a lower form, by over 0.02 J/m², in 0 of 40 bare films that keep their phase. The largest gain was 0.00 J/m², or 0% of their mean surface energy. The records give the forms so found, but a film with no such start may have missed as much. One-shot gaps are wider than self-consistent ones by 10% in TiO2, 32% in CeO2, and within 5% of them in our other compounds that had both."], "members": [{"member": "1×1", "r²SCAN+rVV10": 3.87, "one-shot HSE06": 5.08, "HSE06": 4.96}, {"member": "1×2", "r²SCAN+rVV10": 4.41, "one-shot HSE06": 5.63, "HSE06": 5.52}, {"member": "2×1", "r²SCAN+rVV10": 4.08, "one-shot HSE06": 5.3, "HSE06": 5.18}], "agreement": {"margin": 0.05, "all methods": {"on_each_member's_sign": {"agree": 3, "disagree": 0}, "on_each_pair's_order": {"agree": 3, "disagree": 0}}, "one-shot HSE06 against r²SCAN+rVV10": {"on_each_member's_sign": {"agree": 3, "disagree": 0}, "on_each_pair's_order": {"agree": 3, "disagree": 0}, "mean_difference": 1.22, "mean_absolute_difference_as_percent_of_the_mean_size": 29.5, "mean_absolute_difference_in_changes_between_members_as_percent_of_their_mean_size": 1.9}, "HSE06 against r²SCAN+rVV10": {"on_each_member's_sign": {"agree": 3, "disagree": 0}, "on_each_pair's_order": {"agree": 3, "disagree": 0}, "mean_difference": 1.1, "mean_absolute_difference_as_percent_of_the_mean_size": 26.7, "mean_absolute_difference_in_changes_between_members_as_percent_of_their_mean_size": 3.7}}}, {"quantity": "the crystal's ionisation energy through the film's faces, as their mean, in eV", "methods_and_checks": ["Single points, in VASP unless another code is named, on r²SCAN+rVV10 structures that the learned potential PET-MAD searched, at 0 K with static nuclei. One-shot HSE06 is HSE06's energy and levels on r²SCAN+rVV10's orbitals, without self-consistency. The crystals' ionisation energies in HSE06, one-shot or self-consistent, against 9 from photoemission on oxides and GaN: 7% off on average (our mark is 10%), and 3 are too large in size; the changes between them are 71% off (mark 50%), and 24 of 27 go the right way. This missed our marks. A search with twice the effort, from another seed, found a lower form, by over 0.02 J/m², in 0 of 40 bare films that keep their phase. The largest gain was 0.00 J/m², or 0% of their mean surface energy. The records give the forms so found, but a film with no such start may have missed as much. One-shot gaps are wider than self-consistent ones by 10% in TiO2, 32% in CeO2, and within 5% of them in our other compounds that had both."], "members": [{"member": "1×1", "r²SCAN+rVV10": 7.68, "one-shot HSE06": 8.41, "HSE06": 8.38}, {"member": "1×2", "r²SCAN+rVV10": 7.98, "one-shot HSE06": 8.71, "HSE06": 8.72}, {"member": "2×1", "r²SCAN+rVV10": 8.03, "one-shot HSE06": 8.77, "HSE06": 8.76}], "agreement": {"margin": 0.05, "all methods": {"on_each_member's_sign": {"agree": 3, "disagree": 0}, "on_each_pair's_order": {"agree": 2, "disagree": 0, "too_close_to_tell": 1}}, "one-shot HSE06 against r²SCAN+rVV10": {"on_each_member's_sign": {"agree": 3, "disagree": 0}, "on_each_pair's_order": {"agree": 2, "disagree": 0, "too_close_to_tell": 1}, "mean_difference": 0.733, "mean_absolute_difference_as_percent_of_the_mean_size": 9.3, "mean_absolute_difference_in_changes_between_members_as_percent_of_their_mean_size": 2.9}, "HSE06 against r²SCAN+rVV10": {"on_each_member's_sign": {"agree": 3, "disagree": 0}, "on_each_pair's_order": {"agree": 2, "disagree": 0, "too_close_to_tell": 1}, "mean_difference": 0.723, "mean_absolute_difference_as_percent_of_the_mean_size": 9.2, "mean_absolute_difference_in_changes_between_members_as_percent_of_their_mean_size": 11.4}}}, {"quantity": "the mean surface stress, in N/m", "methods_and_checks": ["Single points, in VASP unless another code is named, on r²SCAN+rVV10 structures that the learned potential PET-MAD searched, at 0 K with static nuclei. One-shot HSE06 is HSE06's energy and levels on r²SCAN+rVV10's orbitals, without self-consistency. It hasn't been checked against measurements. A search with twice the effort, from another seed, found a lower form, by over 0.02 J/m², in 0 of 40 bare films that keep their phase. The largest gain was 0.00 J/m², or 0% of their mean surface energy. The records give the forms so found, but a film with no such start may have missed as much."], "members": [{"member": "1×1", "r²SCAN+rVV10": 3.59}, {"member": "1×2", "r²SCAN+rVV10": 0.91}, {"member": "2×1", "r²SCAN+rVV10": 2.77}]}]}